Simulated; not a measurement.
{"formula": "CrBr3", "space_group": "R-3", "property": "relaxed structure and ground state", "method": {"name": "B3LYP", "program": "dft", "in_general": "The crystal is relaxed with density functional theory in a plane-wave PAW code, using B3LYP, a hybrid functional that was fitted to molecules, with a fifth of exact exchange, with spin. DFT starts from a learned potential's guess (PET-MAD or PET-OMat) where that lies near the starting structure, and from the starting structure too where the guess goes far. A few collinear magnetic orders are tried wherever a moment survives, and the relaxation keeps the starting symmetry unless such an order lowers it. All this is at 0 K, for perfectly ordered crystals, without zero-point energy, spin–orbit coupling, a Hubbard U or long-range dispersion forces. Here r²SCAN relaxes each crystal first and searches its magnetic orders. B3LYP then relaxes it again on a coarser k-mesh, and its energy is corrected to the usual mesh by the change that r²SCAN shows between the two. In HSE06, where we tested it, that leaves an error of about 2 meV per atom in an insulator, and up to 20 in a metal. Where both functionals give a crystal no moments and a gap of over 0.15 eV, and r²SCAN shows that the coarser mesh displaces its structure, that is corrected in the same way.", "caveats": ["It is sometimes given in P3, a subgroup of this structure's R-3."]}, "caution": "Some of these results are doubtful; see the notes after them.", "values": {"volume_Å3_per_atom": 47.65, "density_g_per_cm3": 2.54, "formation_energy_eV_per_atom": -1.113, "band_gap_eV": 3.43, "least_direct_gap_eV": 3.5, "magnetic_order": "ferromagnetic", "net_spin_moment_μB_per_formula_unit": 3.0, "largest_atomic_spin_moment_μB": 2.92}, "structure": {"cell": {"a": 6.533, "c": 30.946}, "sites": [["Cr", "6c", 0, 0, 0.1667], ["Br", "18f", -0.028, 0.3053, 0.1199]], "relaxed_in": "B3LYP", "starting_structure": "a measured one from the Crystallography Open Database", "before_relaxation": {"space_group": "R-3", "cell": {"a": 6.26, "c": 18.2}, "sites": [["Cr", "6c", 0, 0, 0.1667], ["Br", "18f", 0, 0.3333, 0.0887]]}}, "measured": ["The calculation began from the structure of COD 1010151 (Kongelige Norske Videnskapers Selskab, Forhandlinger 5, 42, 1932)."], "notes_on_the_results": {"notes": ["Relaxed CrBr₃: space group R-3, 8 atoms in the primitive cell, 47.65 Å³ per atom, 2.54 g/cm³", "Neighbours: Cr has 6 Br at 2.54 Å [CrBr₆ octahedron, angles 84 to 94°]. Br has 2 Cr at 2.54 Å (96° apart). The shortest Cr–Cr distance is 3.77 Å.", "The strongest bonds, judged by their lengths, form layers, and the shortest contact between those is Br–Br at 7.71 Å.", "DFT ends in this structure both from the starting structure and from a learned potential's guess. Those two relaxations were in r²SCAN, from whose result B3LYP went on.", "Formation energy: −1.113 eV per atom, from antiferromagnetic bcc Cr (space group Im-3m) and solid Br₂ (space group Cmce).", "Magnetism: undecided, since B3LYP can't rank its best parallel and opposed orders. The results here are for the one that is ferromagnetic, with a net moment of 3.00 μB per formula unit (μ₀M = 0.183 T). The moments within atomic spheres, whose radii are about 0.4 of each atom's shortest bond and so grow with it, are Cr 2.92, Br −0.05 μB. r²SCAN searched the magnetic orders from ten collinear starts, and its best with opposed spins was then relaxed in B3LYP, as were parallel spins. In B3LYP it lies 0.1 meV per Cr below them, give or take 16 on these k-meshes, which is too little to rank them. So that difference isn't given as the energy between orders. In r²SCAN itself, the best order with opposed spins lies 0.7 meV per Cr above parallel spins.", "r²SCAN had relaxed the crystal to 28.21 Å³ per atom.", "Band gap (B3LYP): 3.43 eV, indirect, from Γ to a point near k = (0.33, 0.33, 0). Both edges belong to the majority spin. The least direct gap within one spin is 3.50 eV, at Γ. On this structure r²SCAN's gap is 2.11 eV, from the zone-boundary point k = (0.5, 0, 0.5) to a point near k = (0.33, 0.33, 0), and its least direct gap within one spin is 2.12 eV. Here k is in the reciprocal axes of the conventional cell."], "on_the_method": {"caveats": ["Its layers, chains or molecules are all but unbound in this functional, so its volume probably depends on where the relaxation stopped."]}}, "run_times": {"this_calculation": ["r²SCAN single point, 15 runs: from 4 s (8 atoms, 25 k-points, light settings) to 18 s (8 atoms, 108 k-points, spin-polarised) on 4 vCPUs (AMD EPYC), summing to 2.0 min.", "r²SCAN single point, 2 runs (spin-polarised): 6 s (32 atoms, 8 k-points, light settings) and 6 s (16 atoms, 64 k-points) on 16 vCPUs (AMD EPYC).", "r²SCAN relaxation, 4 runs (spin-polarised): from 4 s (8 atoms, 50 k-points, 7 steps) to 9 s (16 atoms, 98 k-points, 2 steps) on 16 vCPUs, summing to 22 s.", "r²SCAN relaxation (8 atoms, 50 k-points, spin-polarised, 5 steps): 11 s on 4 vCPUs (AMD EPYC).", "B3LYP single point, 2 runs (spin-polarised): 13 s (8 atoms, 32 k-points) and 56 s (16 atoms, 16 k-points) on 16 vCPUs (AMD EPYC).", "PBEsol+U single point, 2 runs (16 k-points, spin-polarised): 4 s (8 atoms) and 5 s (16 atoms) on 4 vCPUs (AMD EPYC).", "B3LYP single point, 2 runs (spin-polarised): 38 s (8 atoms, 32 k-points) and 99 s (16 atoms, 16 k-points) on 16 vCPUs (AMD EPYC).", "B3LYP relaxation, 4 runs (spin-polarised): from 17 s (8 atoms, 16 k-points, 2 steps) to 5.0 min (16 atoms, 16 k-points, 19 steps) on 16 vCPUs, summing to 8.7 min.", "r²SCAN single point with band energies, 2 runs (8 atoms, 108 k-points, spin-polarised): 8 s (bands at 52 k-points) and 8 s (bands at 53 k-points) on 16 vCPUs (AMD EPYC).", "B3LYP single point with band energies (8 atoms, 25 k-points, bands at 3 k-points, spin-polarised): 73 s on 16 vCPUs (Intel Xeon).", "Together these used 3.9 vCPU-hours."]}}